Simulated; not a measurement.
{"formula": "Y2RuIrIn", "space_group": "Imm2", "property": "Mössbauer parameters", "of": {"nucleus": "99Ru"}, "method": {"name": "r²SCAN", "program": "dft", "known_error": "In our tests its isomer shifts missed 11 measured ones by 0.06 mm/s on average, of a range of 1.9."}, "notes": ["The parameters are for atoms at rest. Velocities are for the γ ray of 89.4 keV. The coupling is eQVzz, for the excited level's tabulated quadrupole moment Q of +231 mb (Stone, IAEA, INDC(NDS)-0833, 2021).", "The isomer shift is against Ru metal, from the density at the nucleus by a straight line that is fitted to the measured shifts of 11 sites. Four of those are complex ions, which we calculated in salts of our own choice. We haven't compared this nucleus's calculated couplings with measured ones.", "Spin–orbit coupling is left out, which can move the gradients at and beside Ir and In. In our tests it moved some heavy elements' by next to nothing, and Bi's in Bi₂Se₃ by over half."], "structure": {"cell": {"a": 4.382, "b": 8.371, "c": 5.868}, "sites": [["Y", "4d", 0, 0.291, 0], ["Ru", "2a", 0, 0, 0.2928], ["Ir", "2a", 0, 0, 0.711], ["In", "2b", 0, 0.5, 0.506]], "relaxed_in": "r²SCAN", "starting_structure": "a calculated one from the Open Quantum Materials Database"}, "values": {"sites": {"Ru": {"isomer_shift_mm_per_s": 0.0, "quadrupole_coupling_mm_per_s": -0.38, "Vzz_1e21_V_per_m2": -4.97, "asymmetry": 0.23, "Vzz_axis": "along c (towards a neighbouring Ir)"}}}, "ground_state": {"method": "r²SCAN", "program": "dft", "energy_above_hull_meV_per_atom": 9, "magnetic_order": "none"}, "notes_on_the_results": {"notes": ["By Löwdin's projections, Ru's d orbitals hold 7.53 electrons, and dxy + dx²−y² − (dxz + dyz)/2 − dz² is +0.27, with z along the axis of Vzz. These counts move charge from anions to cations, so they compare only between sites with like neighbours, and to about 0.03 electron. A positive imbalance makes Vzz more positive, but uneven p orbitals, which aren't counted, often outweigh it."]}, "run_times": {"this_property": ["r²SCAN single point with electric field gradients (5 atoms, 4,000 k-points): 25 s on 16 vCPUs (AMD EPYC).", "r²SCAN single point with electric field gradients (5 atoms, 1,728 k-points): 45 s on 4 vCPUs (AMD EPYC).", "r²SCAN single point (5 atoms, 864 k-points): 33 s on 4 vCPUs (AMD EPYC).", "Together these used 12 vCPU-minutes."]}}